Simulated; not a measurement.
{"formula": "RbK2Ni2F7", "space_group": "I4/mmm", "property": "relaxed structure and formation energy", "method": {"name": "r²SCAN+U (U = 2.4 eV on Ni)", "program": "dft", "known_error": "On oxides and halides with a U in our tests, it missed measured formation enthalpies by 0.03 eV per atom and volumes by 1% on average. Its competing phases and elements may have used any of our builds. Put on one zero, their energies agreed within 0.13 meV per atom in nine of ten, but about one magnetic run in fifty ended in another state."}, "notes": ["A learned potential took the relaxation's first steps, and DFT finished it. No distortion of lower symmetry was looked for, except any that an order of spins or orbitals brings, so the crystal may be unstable against one.", "The hull is built from a list of measured and predicted phases of these elements, in the same method. Most of those were relaxed by a learned potential and then loosely by DFT, which in a few left the potential's cell as it was.", "The energies of the metals with a U, and of O₂, F₂ and Cl₂, each have a shift that is fitted to measured formation enthalpies.", "In our tests on fluorides of Cr and Co, the method favoured the metal's higher valence by about 0.2 eV per metal atom, which bears on the energy above the hull.", "A label such as F1 counts that element's sites, in the structure's order.", "The formation energy is relative to bcc Rb, bcc K, Ni's fitted energy and F₂'s fitted energy.", "Our list of phases has no other structure of this formula, so none was compared.", "Its gap is called direct or indirect in the zone of the magnetic cell, which is twice as large as the crystal's primitive cell and folds its bands.", "In our tests on five chlorides and bromides, the gap in r²SCAN with a U was up to 1.5 eV too narrow. We have tested no fluoride, whose gap may be several eV too narrow.", "r²SCAN+U can choose the wrong magnetic order, or give one to a crystal that really has none."], "structure": {"cell": {"a": 4.046, "c": 21.167}, "sites": [["Rb", "2a", 0, 0, 0], ["K", "4e", 0, 0, 0.1852], ["Ni", "4e", 0, 0, 0.4027], ["F", "2b", 0, 0, 0.5], ["F", "4e", 0, 0, 0.3088], ["F", "8g", 0, 0.5, 0.0976]], "relaxed_in": "r²SCAN+U (U = 2.4 eV on Ni)", "before_relaxation": {"source": "a calculated one from the Alexandria database", "space_group": "I4/mmm", "cell": {"a": 4.098, "c": 21.45}, "sites": [["Rb", "2a", 0, 0, 0], ["K", "4e", 0, 0, 0.186], ["Ni", "4e", 0, 0, 0.4026], ["F", "2b", 0, 0, 0.5], ["F", "4e", 0, 0, 0.3088], ["F", "8g", 0, 0.5, 0.0978]]}}, "values": {"formation_energy_eV_per_atom": -2.717, "energy_above_hull_meV_per_atom": 4, "band_gap_eV": 5.15, "gap_is_direct": false, "least_direct_gap_eV": 5.2, "density_g_per_cm3": 3.97, "volume_Å3_per_atom": 14.44, "magnetic_order": "antiferromagnetic", "kind_of_order_is_decided_in_this_method": true, "net_moment_μB_per_formula_unit": 0.0, "dimensions_of_bonding": 3, "is_polar": false, "nearest_neighbours_Å": {"Ni–F": 1.99, "K–F": 2.62, "Rb–F": 2.86}, "neighbours": {"Rb": "12 F (4 at 2.86 and 8 at 2.89 Å) [RbF₁₂ cuboctahedron]", "K": "9 F (1 at 2.62, 4 at 2.74 and 4 at 2.86 Å)", "Ni": "6 F (1 at 1.99, 4 at 2.02 and 1 at 2.06 Å) [NiF₆ octahedron]", "F1": "2 Ni at 2.06 Å (180° apart) and 4 Rb at 2.86 Å", "F2": "1 Ni at 1.99 Å and 5 K (1 at 2.62 and 4 at 2.86 Å)", "F3": "2 Ni at 2.02 Å (180° apart), 2 K at 2.74 Å and 2 Rb at 2.89 Å"}, "shortest_distances_of_other_pairs_Å": {"K–Ni": 3.41, "Rb–Ni": 3.52, "Rb–K": 3.92, "K–K": 3.96}, "lowest_mixture_of_other_formulas": [{"formula": "K4Ni3F10", "space_group": "I4/mmm", "share_of_atoms": 0.708, "formation_energy_eV_per_atom": -2.713, "structure_is_from": "Alexandria"}, {"formula": "Rb2NiF4", "space_group": "I4/mmm", "share_of_atoms": 0.292, "formation_energy_eV_per_atom": -2.741, "structure_is_from": "the Materials Project"}], "energy_above_that_mixture_meV_per_atom": 4}, "notes_on_the_results": {"notes": ["Through its 6 F, Ni shares corners with 5 Ni (Ni–F–Ni 180°). That count leaves out Rb and K.", "Occupations of the d shells' natural orbitals, out of 1 for each spin, with U = 2.4 eV on Ni: Ni, majority 1.00 × 4, 0.99 and minority 1.00 × 3, 0.11, 0.10."]}, "run_times": {"relaxation_and_ground_state": ["The learned potential PET-OMat, first guess at the structure, which DFT may not use (12 atoms): 8 s on 4 vCPUs (AMD EPYC).", "r²SCAN+U single point, 12 runs: from 4 s (12 atoms, 49 k-points, light settings) to 25 s (12 atoms, 243 k-points, spin-polarised) on 4 vCPUs, summing to 2.1 min.", "r²SCAN+U single point, 3 runs (24 atoms, spin-polarised): from 8 s (36 k-points, light settings) to 16 s (128 k-points) on 16 vCPUs (Intel Xeon), summing to 34 s.", "r²SCAN+U relaxation (12 atoms, 64 k-points, spin-polarised, 5 steps): 13 s on 4 vCPUs (Intel Xeon).", "r²SCAN+U single point with band energies, 2 runs (24 atoms, 128 k-points, spin-polarised): 30 s (bands at 24 k-points) and 37 s (bands at 49 k-points) on 16 vCPUs (Intel Xeon).", "Together these used 37 vCPU-minutes."]}}